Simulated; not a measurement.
{"formula": "La2NiSi2", "space_group": "C2/m", "property": "plasma frequency and Fermi velocity", "method": {"name": "r²SCAN", "program": "The DFT code and BoltzTraP2 26.3.1", "known_error": "In our tests on 28 metals, its plasma frequencies missed the measured ones by 13% in the median and were mostly too high, most of all in the magnets Fe and FeSn, at 1.7 and 2.6 times the measured."}, "notes": ["BoltzTraP2 interpolated the bands from 6282 irreducible k-points. The sums over the Fermi surface are at 300 K, without spin–orbit coupling. The plasma frequency is Drude's, unscreened. All electrons are taken to have one mean free path λ, which isn't calculated. Correlations that make electrons heavier are left out."], "values": {"plasma_frequency_eV": 1.56, "rms_fermi_velocity_1e5_m_per_s": 2.28, "resistivity_times_mean_free_path_1e-16_ohm_m2": 50.9, "lowest_plasma_frequency_eV": 1.23, "highest_plasma_frequency_eV": 1.71, "resistivity_times_mean_free_path_along_best_axis_1e-16_ohm_m2": 42.4, "resistivity_times_mean_free_path_along_worst_axis_1e-16_ohm_m2": 73.8}, "structure": {"cell": {"a": 11.128, "b": 4.208, "c": 10.84, "beta": 117.8}, "sites": [["La", "4i", 0.1127, 0, 0.4039], ["La", "4i", 0.2881, 0, 0.8577], ["Ni", "4i", 0.4574, 0, 0.1933], ["Si", "4i", 0.0352, 0, 0.9092], ["Si", "4i", 0.4027, 0, 0.3829]], "relaxed_in": "r²SCAN", "starting_structure": "a calculated one from the Alexandria database"}, "ground_state": {"method": "r²SCAN", "program": "dft", "energy_above_hull_meV_per_atom": 25, "magnetic_order": "none"}, "notes_on_the_results": {"notes": ["The plasma frequency is 1.71 eV along b, 1.70 along c and 1.23 normal to the bc plane, with a root mean square of 1.56. On their own k-mesh, these sums have 0.40 states per eV and atom at the Fermi level.", "The resistivity times λ is 42.4 × 10⁻¹⁶ Ω m² at 4° from c, 45.7 along b and 73.8 at 4° from the normal to the bc plane, with a harmonic mean of 50.9."]}, "run_times": {"this_property": ["r²SCAN single point with band energies, 13 runs (10 atoms, 240 k-points): from 13 s (bands at 111 k-points) to 48 s (bands at 1,570 k-points) on 16 vCPUs (AMD EPYC), summing to 6.8 min.", "BoltzTraP2, band interpolation and Boltzmann transport, 4 runs (10 atoms, 5 bands): from 2 s (263 irreducible k-points) to 15 s (1,990 irreducible k-points) on 4 vCPUs (AMD EPYC), summing to 25 s.", "BoltzTraP2, band interpolation and Boltzmann transport (10 atoms, 5 bands, 6,282 irreducible k-points): 3.2 min on 32 vCPUs (AMD EPYC).", "Together these used 3.6 vCPU-hours."]}}